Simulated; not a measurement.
{"formula": "Na2RuH2F8", "space_group": "C2/m", "property": "refractive index and optical absorption", "method": {"name": "r²SCAN by independent particles, moved to HSE06's gap, without excitons, local fields, phonons or spin–orbit coupling", "program": "dft", "known_error": "We have no test on magnets, and in our tests on 54 other crystals with direct gaps over 1.2 eV, it missed the refractive index measured below the gap by 3% on average."}, "notes": ["The onsets share the error of HSE06's gap. In our one test on a magnet of a 4d or 5d metal HSE06's gap was about 2 eV wider than the measured one, and in 44 magnetic insulators of 3d metals it missed by 0.7 eV on average.", "The remaining notes are on the crystal's structure and ground state.", "r²SCAN can choose the wrong magnetic order, or give one to a crystal that really has none."], "caution": "Some of these results are doubtful; see the notes after them.", "structure": {"cell": {"a": 7.397, "b": 8.005, "c": 5.46, "beta": 114.35}, "sites": [["Na", "4g", 0, 0.2647, 0], ["Ru", "2c", 0, 0, 0.5], ["H", "4i", 0.3525, 0, 0.2766], ["F", "4i", 0.1447, 0, 0.2693], ["F", "4i", 0.4672, 0, 0.2361], ["F", "8j", 0.1671, 0.1661, 0.7379]], "relaxed_in": "r²SCAN", "starting_structure": "a guess, made by putting other elements into another crystal's structure, and relaxing or resizing it with learned potentials"}, "values": {"refractive_index_at_long_wavelengths": 1.51, "electronic_permittivity": 2.28, "refractive_index_at_589_nm": 1.53, "refractive_index_at_589_nm_by_polarisation": {"at 32° from c": 1.52, "along b": 1.53, "at 57° from a": 1.53}, "birefringence_at_long_wavelengths": 0.01, "birefringence_at_589_nm": 0.012, "abbe_number": null, "onset_of_direct_absorption_at_1_per_μm_eV": 2.6, "onset_above_band_gap_eV": 0.03, "onset_of_direct_absorption_at_10_per_μm_eV": 6.31, "direct_absorption_at_589_nm_per_μm": 0, "efficiency_of_an_ideal_solar_cell_0.5_μm_thick_by_direct_absorption_percent": 1.8}, "ground_state": {"method": "r²SCAN", "program": "dft", "energy_above_hull_meV_per_atom": 0, "magnetic_order": "antiferromagnetic", "kind_of_order_is_decided_in_this_method": false}, "notes_on_the_results": {"notes": ["Every transition is moved up by 1.83 eV, which makes the least direct gap 2.57 eV, as in HSE06. That is also its band gap.", "The transition across r²SCAN's least direct gap is forbidden or nearly so: its Kane energy 2|p|²/m is under 0.01 eV. No transition at that point up to 3.0 eV higher has a mean Kane energy of 1 eV.", "Some polarisation reaches 1 per μm at 2.58 eV, and each has done so by 4.15 eV. But they don't all reach it at once until 6.24 eV.", "Up to 10 eV, the mean ε₂, smoothed by 0.1 eV, has peaks of 3.2 at 6.6 eV and 3.6 at 9.6 eV.", "The mean index rises by 0.0330 from 656 to 486 nm, for an Abbe number of 16.0, which doesn't count, since the crystal absorbs at or near those wavelengths.", "Sunlight (AM1.5G) offers 5.4 mA/cm² above the band gap of 2.57 eV, of which a film 500 nm thick on a mirror, with no reflection at its front, absorbs 0.9. With only the radiative loss of a perfect absorber with that gap, a film's efficiency would be 1.8%. That is as uncertain as the absorption near the edge.", "The shift exceeds the gap that it corrects, so the strength of the absorption near the edge is uncertain. Where that absorption is strong, the index is uncertain too, even at long wavelengths. In a magnet one shift for all transitions is crude, and those within an ion's own shell, which colour many such crystals, are missing.", "The remaining notes are on the crystal's structure and ground state.", "The magnetic order is undecided, since the lowest states are too close to rank with confidence.", "The gap depends on the order: in r²SCAN and on the same k-points, another state, with a net moment of 2.0 μB per formula unit, has a gap that is 0.08 eV narrower.", "Without a U, the gap in r²SCAN of a compound with moments on an open d shell can be several times too narrow.", "The ground state leaves out spin–orbit coupling, which is strong on Ru, and can change or remove the moments, and with them the order and any gap."]}, "run_times": {"this_property": ["HSE06 single point with band energies (26 atoms, 30 k-points, bands at 6 k-points, spin-polarised): 34 s on 16 vCPUs (AMD EPYC).", "r²SCAN single point with independent-particle optics (26 atoms, 147 k-points, 171 bands, k·p interpolation between the k-points, spin-polarised): 41 s on 16 vCPUs (AMD EPYC).", "r²SCAN single point with independent-particle optics (26 atoms, 147 k-points, 1 k-point for the optics, 43 empty bands, spin-polarised): 32 s on 16 vCPUs (Intel Xeon).", "Together these used 29 vCPU-minutes."]}}